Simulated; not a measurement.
{"formula": "YScO2S", "space_group": "P4mm", "property": "surface energy and band edges", "of": {"face": "(1 0 0)", "termination": "half a plane of ScOS, with YO at 1.91 Å beneath it as cut"}, "method": {"name": "r²SCAN on a slab, with HSE06 for the band edges that are marked so", "program": "dft", "known_error": "In our tests on ten faces, ionisation energies were on average 0.4 eV off in HSE06 and 0.8 in r²SCAN, and up to 1.1 and 1.7 too low (MgO), and seven faces' affinities 0.3 and 0.4 eV off on average, and up to 0.9 and 1.2; the surface energy is untested."}, "notes": ["The band edges are the crystal's own, and leave out the face's states in the gap.", "The cut leaves half of one plane on each side, and a face that ends in a whole plane can have very different values.", "The cut breaks 9.0 Y–S (3.02 Å), 4.5 Sc–O (2.05 Å) and 4.5 Y–O (2.29 Å) bonds per nm², for the two new faces together.", "The slab is bare and stoichiometric. A learned potential (PET-OMat) chose its cut and starting positions, from which r²SCAN relaxed it, with its middle held. A reconstruction may have been missed.", "The remaining notes are on the crystal's structure and ground state.", "The gap in r²SCAN is typically 20 to 30% too narrow, by our tests."], "values": {"surface_energy_J_per_m2": 1.22, "ionisation_energy_eV": 5.74, "electron_affinity_eV": 2.14, "ionisation_energy_hse06_eV": 6.16, "electron_affinity_hse06_eV": 1.76, "gap_at_face_eV": 2.73, "filled_surface_states_above_valence_top_eV": 0.88, "tensile_surface_stress_averaged_over_directions_N_per_m": 0.7, "outer_atoms_move_out_from_slab_middle_A": {"Sc": -0.1, "O": -0.04, "S": -0.33}}, "structure": {"cell": {"a": 3.82, "c": 5.832}, "sites": [["Y", "1a", 0, 0, 0], ["Sc", "1b", 0.5, 0.5, 0.3408], ["O", "2c", 0.5, 0, 0.2156], ["S", "1b", 0.5, 0.5, 0.7695]], "relaxed_in": "r²SCAN", "starting_structure": "a calculated one from the Open Quantum Materials Database", "slab": {"atoms": 60, "thickness_A": 22.9, "surface_cell": {"a": 3.82, "b": 11.66, "gamma": 90.0}}}, "ground_state": {"method": "r²SCAN", "program": "dft", "energy_above_hull_meV_per_atom": 38, "magnetic_order": "none"}, "notes_on_the_results": {"notes": ["Another cut of this face gives 1.22 J/m²."]}, "run_times": {"this_property": ["The learned potential PET-OMat, first guess at the structure, which DFT may not use (5 atoms): 10 s on 4 vCPUs (AMD EPYC).", "The learned potential PET-OMat, screening and relaxations of candidate slabs, 5 runs (at most 128 atoms): from 48 s (1 face) to 2.9 min (12 faces) on 16 vCPUs (AMD EPYC), summing to 6.4 min.", "r²SCAN single point, 15 runs: from 17 s (40 atoms, 18 k-points, cell with vacuum) to 3.3 min (70 atoms, 64 k-points, cell with vacuum) on 16 vCPUs, summing to 14 min.", "r²SCAN single point, 16 runs: from 7 s (5 atoms, 198 k-points) to 1.8 min (5 atoms, 2,700 k-points) on 4 vCPUs, summing to 9.8 min.", "r²SCAN relaxation in a fixed cell, 4 runs (10 k-points, cell with vacuum): from 21 s (40 atoms, 5 steps) to 48 s (60 atoms, 7 steps) on 16 vCPUs, summing to 2.4 min.", "r²SCAN single point with band energies, 2 runs (60 atoms, 12 k-points, bands at 21 k-points, cell with vacuum): 56 to 78 s each on 16 vCPUs (AMD EPYC).", "r²SCAN single point with band energies, 2 runs (5 atoms, bands at 1 k-point): 4 s (108 k-points) and 7 s (64 k-points) on 4 vCPUs.", "HSE06 single point with band energies (5 atoms, 64 k-points, bands at 1 k-point): 9 s on 16 vCPUs (AMD EPYC).", "HSE06 single point, 2 runs (40 atoms, 8 k-points, cell with vacuum): 86 s to 2.4 min each on 16 vCPUs.", "Together these used 8.4 vCPU-hours.", "These runs were for 8 cuts of its faces together."]}}